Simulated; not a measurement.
{"formula": "YF3", "space_group": "P-3c1", "property": "surface energy and band edges", "of": {"face": "(0 0 0 1)", "termination": "3 F, with F at 0.72 Å beneath it as cut"}, "method": {"name": "r²SCAN on a slab, with HSE06 for the band edges that are marked so", "program": "dft", "known_error": "In our tests on ten faces, ionisation energies were on average 0.4 eV off in HSE06 and 0.8 in r²SCAN, and up to 1.1 and 1.7 too low (MgO), and seven faces' affinities 0.3 and 0.4 eV off on average, and up to 0.9 and 1.2; the surface energy is untested."}, "notes": ["The band edges are the crystal's own, and leave out the face's states in the gap.", "The cut breaks 15.1 Y–F (2.32 Å) bonds per nm², for the two new faces together.", "The slab is bare and stoichiometric. A learned potential (PET-OMat) chose its cut and starting positions, from which r²SCAN relaxed it, with its middle held. A reconstruction may have been missed.", "The remaining notes are on the crystal's structure and ground state.", "A real form can lie above another if it is made at high pressure or temperature. DFT can also misrank two forms, as r²SCAN puts rutile above anatase, and hcp Co above bcc.", "The gap of a halide in r²SCAN is typically 25 to 35% too narrow, by our tests."], "caution": "Some of these results are doubtful; see the notes after them.", "values": {"surface_energy_J_per_m2": 0.63, "ionisation_energy_eV": 9.46, "electron_affinity_eV": 1.01, "ionisation_energy_hse06_eV": 10.56, "electron_affinity_hse06_eV": 0.54, "gap_at_face_eV": 8.24, "filled_surface_states_above_valence_top_eV": 0.22, "tensile_surface_stress_averaged_over_directions_N_per_m": 2.2, "outer_atoms_move_out_from_slab_middle_A": {"F": -0.06}}, "structure": {"cell": {"a": 6.765, "c": 6.95}, "sites": [["Y", "6f", 0.3458, 0, 0.25], ["F", "2a", 0, 0, 0.25], ["F", "4d", "1/3", "2/3", 0.1822], ["F", "12g", 0.0675, 0.3742, 0.9211]], "relaxed_in": "r²SCAN", "starting_structure": "a calculated one from the Materials Project", "slab": {"atoms": 72, "thickness_A": 20.9, "surface_cell": {"a": 6.77, "b": 6.77, "gamma": 120.0}}}, "ground_state": {"method": "r²SCAN", "program": "dft", "energy_above_hull_meV_per_atom": 27, "magnetic_order": "none"}, "notes_on_the_results": {"notes": ["The gap is wider than any in our tests, so the band edges may be off by more than in those.", "The remaining notes are on the crystal's structure and ground state.", "The crystal lies 27 meV per atom above another structure of this formula, a measured one (COD 4124705) in space group Pnma."]}, "run_times": {"this_property": ["The learned potential PET-OMat, first guess at the structure, which DFT may not use (24 atoms): 9 s on 4 vCPUs (Intel Xeon).", "The learned potential PET-OMat, screening and relaxations of candidate slabs, 4 runs (at most 128 atoms): from 1.7 min (1 face) to 11 min (12 faces) on 16 vCPUs (AMD EPYC), summing to 17 min.", "r²SCAN relaxation in a fixed cell, 8 runs (cell with vacuum): from 13 s (48 atoms, 9 k-points, 6 steps) to 80 s (120 atoms, 6 k-points, 7 steps) on 16 vCPUs (AMD EPYC), summing to 5.1 min.", "r²SCAN single point, 6 runs: from 8 s (24 atoms, 36 k-points) to 31 s (48 atoms, 4 k-points, cell with vacuum) on 4 vCPUs (AMD EPYC), summing to 99 s.", "r²SCAN single point, 9 runs (cell with vacuum): from 10 s (48 atoms, 9 k-points) to 50 s (120 atoms, 9 k-points) on 16 vCPUs (AMD EPYC), summing to 3.4 min.", "r²SCAN single point with band energies, 4 runs (9 k-points, cell with vacuum): from 19 s (72 atoms, bands at 8 k-points) to 1.7 min (120 atoms, bands at 17 k-points) on 16 vCPUs (AMD EPYC), summing to 4.3 min.", "r²SCAN single point with band energies, 2 runs (24 atoms, bands at 1 k-point): 6 s (18 k-points) and 9 s (3×3×3 k-mesh) on 4 vCPUs (AMD EPYC).", "HSE06 single point (24 atoms, 18 k-points): 13 s on 16 vCPUs (AMD EPYC).", "HSE06 single point, 4 runs (4 k-points, cell with vacuum): from 2.3 min (48 atoms) to 88 min (72 atoms) on 16 vCPUs (AMD EPYC), summing to 3.0 h.", "Together these used 55 vCPU-hours.", "These runs were for 4 cuts of its faces together."]}}